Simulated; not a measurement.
{"series": "surface segregation, as the face changes (dopant: Sn; its sublattice: cation sites; crystal: InN; cover: none)", "what_changes": "the face", "about": "These values are gathered from the members' own records, and the series may have further members that aren't given here. A pair of members is compared in the methods that have both. The methods disagree on it if two put it in opposite orders, each by more than any stated margin, and it's otherwise too close to tell if one is within that margin. Signs are counted likewise. A percentage is null where the mean size is within the margin. Agreement between methods doesn't show that they're right.", "quantities": [{"quantity": "the segregation energy from a deep layer to the lowest site in the outermost layer of the atoms that it replaces, with any cover left in place, in eV", "methods_and_checks": ["Plane-wave PAW DFT on slabs in the DFT code, with no zero-point terms. The structures were relaxed with r²SCAN+rVV10, and any other method is a single point on those. This sort of step missed our check against measurements. Against 6 measured segregation enthalpies on Si(001) and Ge(001), r²SCAN+rVV10 was off by 0.29 eV on average (53% of their mean size), and too low in 4. On the same structures the error was 0.30 eV (53%) in HSE06-D3(BJ), 0.26 eV (47%) in rev-vdW-DF2, 0.28 eV (51%) in RPBE. Of 9 differences over 0.3 eV between those cases, r²SCAN+rVV10 had the right sign in 8, and was off by 0.39 eV (72%) on average. The references are all one laboratory's, from growth that may not have reached equilibrium, and no compound was checked. RPBE has no dispersion term, so can put a state that dispersion binds, as it does a large adsorbed molecule, far too high. The methods' agreement is therefore also counted without it. "], "members": [{"member": "(0001)-2×2 with metal adatoms", "note": "Its own record lists a doubt.", "r²SCAN+rVV10": -0.43, "HSE06-D3(BJ)": -0.52, "rev-vdW-DF2": -0.23, "RPBE": -0.15}, {"member": "(10-10)", "note": "Its own record lists a doubt. On a finer k-mesh, r²SCAN+rVV10 gives 0.17 eV. The program warned of one of its states in HSE06-D3(BJ).", "r²SCAN+rVV10": -0.01, "HSE06-D3(BJ)": 0.04, "rev-vdW-DF2": 0.08, "RPBE": 0.09}], "agreement": {"margin": 0.03, "all methods but RPBE": {"on_each_member's_sign": {"agree": 1, "disagree": 0, "too_close_to_tell": 1}, "on_each_pair's_order": {"agree": 1, "disagree": 0}}, "all methods": {"on_each_member's_sign": {"agree": 1, "disagree": 0, "too_close_to_tell": 1}, "on_each_pair's_order": {"agree": 1, "disagree": 0}}, "HSE06-D3(BJ) against r²SCAN+rVV10": {"on_each_member's_sign": {"agree": 1, "disagree": 0, "too_close_to_tell": 1}, "on_each_pair's_order": {"agree": 1, "disagree": 0}, "mean_difference": -0.02, "mean_absolute_difference_as_percent_of_the_mean_size": 31.8, "mean_absolute_difference_in_changes_between_members_as_percent_of_their_mean_size": 33.3}, "rev-vdW-DF2 against r²SCAN+rVV10": {"on_each_member's_sign": {"agree": 1, "disagree": 0, "too_close_to_tell": 1}, "on_each_pair's_order": {"agree": 1, "disagree": 0}, "mean_difference": 0.145, "mean_absolute_difference_as_percent_of_the_mean_size": 65.9, "mean_absolute_difference_in_changes_between_members_as_percent_of_their_mean_size": 26.2}, "RPBE against r²SCAN+rVV10": {"on_each_member's_sign": {"agree": 1, "disagree": 0, "too_close_to_tell": 1}, "on_each_pair's_order": {"agree": 1, "disagree": 0}, "mean_difference": 0.19, "mean_absolute_difference_as_percent_of_the_mean_size": 86.4, "mean_absolute_difference_in_changes_between_members_as_percent_of_their_mean_size": 42.9}}}, {"quantity": "the segregation energy from a deep layer to the lowest site in the second outermost layer of the atoms that it replaces, with any cover left in place, in eV", "methods_and_checks": ["Plane-wave PAW DFT on slabs in the DFT code, with no zero-point terms. The structures were relaxed with r²SCAN+rVV10, and any other method is a single point on those. This sort of step missed our check against measurements. Against 6 measured segregation enthalpies on Si(001) and Ge(001), r²SCAN+rVV10 was off by 0.29 eV on average (53% of their mean size), and too low in 4. On the same structures the error was 0.30 eV (53%) in HSE06-D3(BJ), 0.26 eV (47%) in rev-vdW-DF2, 0.28 eV (51%) in RPBE. Of 9 differences over 0.3 eV between those cases, r²SCAN+rVV10 had the right sign in 8, and was off by 0.39 eV (72%) on average. The references are all one laboratory's, from growth that may not have reached equilibrium, and no compound was checked. RPBE has no dispersion term, so can put a state that dispersion binds, as it does a large adsorbed molecule, far too high. The methods' agreement is therefore also counted without it. "], "members": [{"member": "(0001)-2×2 with metal adatoms", "note": "Its own record lists a doubt.", "r²SCAN+rVV10": -0.56, "HSE06-D3(BJ)": -0.61, "rev-vdW-DF2": -0.53, "RPBE": -0.49}, {"member": "(10-10)", "note": "Its own record lists a doubt. The program warned of one of its states in HSE06-D3(BJ).", "r²SCAN+rVV10": -0.45, "HSE06-D3(BJ)": -0.46, "rev-vdW-DF2": -0.41, "RPBE": -0.4}], "agreement": {"margin": 0.03, "all methods but RPBE": {"on_each_member's_sign": {"agree": 2, "disagree": 0}, "on_each_pair's_order": {"agree": 1, "disagree": 0}}, "all methods": {"on_each_member's_sign": {"agree": 2, "disagree": 0}, "on_each_pair's_order": {"agree": 1, "disagree": 0}}, "HSE06-D3(BJ) against r²SCAN+rVV10": {"on_each_member's_sign": {"agree": 2, "disagree": 0}, "on_each_pair's_order": {"agree": 1, "disagree": 0}, "mean_difference": -0.03, "mean_absolute_difference_as_percent_of_the_mean_size": 5.9, "mean_absolute_difference_in_changes_between_members_as_percent_of_their_mean_size": 36.4}, "rev-vdW-DF2 against r²SCAN+rVV10": {"on_each_member's_sign": {"agree": 2, "disagree": 0}, "on_each_pair's_order": {"agree": 1, "disagree": 0}, "mean_difference": 0.035, "mean_absolute_difference_as_percent_of_the_mean_size": 6.9, "mean_absolute_difference_in_changes_between_members_as_percent_of_their_mean_size": 9.1}, "RPBE against r²SCAN+rVV10": {"on_each_member's_sign": {"agree": 2, "disagree": 0}, "on_each_pair's_order": {"agree": 1, "disagree": 0}, "mean_difference": 0.06, "mean_absolute_difference_as_percent_of_the_mean_size": 11.9, "mean_absolute_difference_in_changes_between_members_as_percent_of_their_mean_size": 18.2}}}]}